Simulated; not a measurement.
{"formula": "NdTe2", "space_group": "P4/nmm", "property": "relaxed structure and ground state", "method": {"name": "r²SCAN", "program": "our DFT code", "spin_orbit_shift_from": {"band gap": "r²SCAN+SOC in VASP", "formation energy": "r²SCAN+SOC in VASP"}, "in_general": "The crystal is relaxed with density functional theory in our DFT code, a plane-wave PAW code, using r²SCAN, a meta-GGA functional, with spin. DFT starts from a learned potential's guess (PET-MAD or PET-OMat) where that lies near the starting structure, and from the starting structure too where the guess goes far. A few collinear magnetic orders are tried wherever a moment survives, and the relaxation keeps the starting symmetry unless such an order lowers it. All this is at 0 K, for perfectly ordered crystals, without zero-point energy, spin–orbit coupling, a Hubbard U or long-range dispersion forces.", "caveats": ["Holding 4f in the core leaves false steps in formation energy. Beyond La's own error against measurement, our sesquioxides in plain r²SCAN are bound too weakly by 0.4 eV for each Pr, 0.25 for Nd and 0.1 for Sm, and too strongly by up to 0.1 for Tb to Er and 0.2 for Tm.", "The steps are smaller in alloys. The energy above competing phases mostly cancels these steps. A frozen 4f shell overstates the lanthanides' contraction. In our r²SCAN tests against measured cells, insulators' volumes were typically 2% too large with Pr or Nd and 1 to 2% too small with Dy to Tm, against 0.5% too large with Y, La or Lu.", "Our PAW files hold the 4f electrons of Nd in the core, as those of a trivalent ion, so its 4f moments and levels are left out unless a method treats that shell by name."]}, "notes": ["Nd is calculated as trivalent, with its 4f electrons held in the core, so their moment and levels are left out. Its PAW file is pslibrary's, regenerated by Quantum ESPRESSO 7.5's atomic code with an added f projector that was set by agreement with VASP.", "Holding 4f in the core leaves false steps in formation energy. Beyond La's own error against measurement, our sesquioxides in plain r²SCAN are bound too weakly by 0.4 eV for each Pr, 0.25 for Nd and 0.1 for Sm, and too strongly by up to 0.1 for Tb to Er and 0.2 for Tm. Gd's and Lu's, with 4f in the valence, are 0.15 and 0.2 too weak on that scale. The steps are smaller in alloys. The energy above competing phases mostly cancels these steps. A frozen 4f shell overstates the lanthanides' contraction. In our r²SCAN tests against measured cells, insulators' volumes were typically 2% too large with Pr or Nd and 1 to 2% too small with Dy to Tm, against 0.5% too large with Y, La or Lu."], "structure": {"origin_choice": 2, "cell": {"a": 4.521, "c": 9.14}, "sites": [["Nd", "2c", 0.25, 0.25, 0.2713], ["Te", "2a", 0.75, 0.25, 0], ["Te", "2c", 0.25, 0.25, 0.6303]], "relaxed_in": "r²SCAN", "starting_structure": "a calculated one from the Materials Project", "before_relaxation": {"space_group": "P4/nmm", "origin_choice": 2, "cell": {"a": 4.514, "c": 9.171}, "sites": [["Nd", "2c", 0.25, 0.25, 0.2721], ["Te", "2a", 0.75, 0.25, 0], ["Te", "2c", 0.25, 0.25, 0.6297]]}}, "values": {"volume_Å3_per_atom": 31.13, "density_g_per_cm3": 7.1, "formation_energy_eV_per_atom": -1.47, "band_gap_eV": 0.0, "formation_energy_with_spin_orbit_eV_per_atom": -1.456, "band_gap_with_spin_orbit_eV": 0.0, "magnetic_order_without_4f_moments": "none"}, "notes_on_the_results": {"notes": ["Relaxed NdTe₂: space group P4/nmm, 6 atoms in the primitive cell, 31.13 Å³ per atom, 7.10 g/cm³", "Neighbours: Nd has 9 Te (1 at 3.28, 4 at 3.32 and 4 at 3.36 Å). Te1 has 4 Te at 3.20 Å and 4 Nd at 3.36 Å. Te2 has 5 Nd (1 at 3.28 and 4 at 3.32 Å).", "Formation energy: −1.470 eV per atom, from double hcp Nd (space group P6_3/mmc) and trigonal Te (space group P3_121).", "Magnetism: no moments. No lower state came from starting with parallel spins. Nd's 4f moment is left out, since its 4f electrons are held in the core.", "Band gap (r²SCAN): none, so it is a metal. The density of states at the Fermi level, averaged over about 0.1 eV, is 0.18 per eV per atom.", "In VASP's r²SCAN it is a metal with spin–orbit coupling and without it. The coupling raises the density of states at the Fermi level by 0.01 per eV per atom, which would take the value in our DFT code's r²SCAN to 0.19.", "In VASP's r²SCAN the coupling raises the formation energy by 0.014 eV per atom, which would take the value in our DFT code's r²SCAN to −1.456."]}, "run_times": {"this_calculation": ["The learned potential PET-OMat, first guess at the structure, which DFT may not use (6 atoms): 10 s on 4 vCPUs (AMD EPYC).", "Our DFT code, r²SCAN single point, 5 runs (6 atoms): from 5 s (192 k-points, light settings) to 9 s (486 k-points) on 4 vCPUs (AMD EPYC), summing to 35 s.", "Our DFT code, r²SCAN relaxation (6 atoms, 196 k-points, 6 steps): 12 s on 4 vCPUs (AMD EPYC).", "Our DFT code, r²SCAN relaxation (6 atoms, 486 k-points, 4 steps): 7 s on 16 vCPUs (Intel Xeon).", "Our DFT code, r²SCAN single point with band energies (6 atoms, 216 k-points, bands at 126 k-points): 12 s on 4 vCPUs (AMD EPYC)."]}}